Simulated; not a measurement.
{"formula": "MoNi14Pt", "space_group": "Amm2", "property": "electric field gradients and quadrupole couplings", "method": {"name": "r²SCAN", "program": "our DFT code", "known_error": "These runs use our DFT code's usual PAW data, as the ground state did."}, "notes": ["The gradients are for atoms at rest. Vzz is the tensor's principal value of largest size. A coupling is the size of eQVzz/h, for the isotope's tabulated quadrupole moment Q (Stone, IAEA, INDC(NDS)-0833, 2021). A site's number counts its element's sites in the structure's order.", "Spin–orbit coupling is left out, which can move the gradients at and beside Pt. In our tests it moved some heavy elements' by next to nothing, and Bi's in Bi₂Se₃ by over half.", "We haven't compared a gradient at Pt with measurement, so the known error doesn't cover it.", "The gradients are those of the magnetic state, whose order, uneven filling of the orbitals or slight distortion can give a site a gradient or an asymmetry that the structure's symmetry forbids. Where it makes a site's atoms differ, the largest is given. An NQR line leaves out the hyperfine field of that order, which would split it.", "The remaining notes are on the crystal's structure and ground state.", "r²SCAN can give a metal moments that are too large, or that the real one lacks, and can choose the wrong order."], "caution": "Some of these results are doubtful; see the notes after them.", "values": {"sites": {"Mo": {"Vzz_1e21_V_per_m2": 2.68, "asymmetry": 0.47, "isotope": "95Mo", "quadrupole_coupling_size_MHz": 1.43, "highest_NQR_line_MHz": 0.411}, "Ni1": {"Vzz_1e21_V_per_m2": -0.93, "asymmetry": 0.14, "isotope": "61Ni", "quadrupole_coupling_size_MHz": 3.66, "highest_NQR_line_MHz": 1.84}, "Ni2": {"Vzz_1e21_V_per_m2": 1.25, "asymmetry": 0.3, "isotope": "61Ni", "quadrupole_coupling_size_MHz": 4.88, "highest_NQR_line_MHz": 2.48}, "Ni3": {"Vzz_1e21_V_per_m2": -2.31, "asymmetry": 0.35, "isotope": "61Ni", "quadrupole_coupling_size_MHz": 9.04, "highest_NQR_line_MHz": 4.61}, "Ni4": {"Vzz_1e21_V_per_m2": 1.48, "asymmetry": 0.95, "isotope": "61Ni", "quadrupole_coupling_size_MHz": 5.81, "highest_NQR_line_MHz": 3.31}, "Ni5": {"Vzz_1e21_V_per_m2": 2.68, "asymmetry": 0.08, "isotope": "61Ni", "quadrupole_coupling_size_MHz": 10.5, "highest_NQR_line_MHz": 5.25}, "Ni6": {"Vzz_1e21_V_per_m2": -0.29, "asymmetry": 0.26, "isotope": "61Ni", "quadrupole_coupling_size_MHz": 1.14, "highest_NQR_line_MHz": 0.578}, "Ni7": {"Vzz_1e21_V_per_m2": 0.93, "asymmetry": 0.4, "isotope": "61Ni", "quadrupole_coupling_size_MHz": 3.63, "highest_NQR_line_MHz": 1.86}, "Pt": {"Vzz_1e21_V_per_m2": 11.8, "asymmetry": 0.08, "Vzz_axis": "along b (towards a neighbouring Mo)"}}}, "structure": {"cell": {"a": 8.197, "b": 5.072, "c": 8.664}, "sites": [["Mo", "2a", 0, 0, 0], ["Ni", "2b", 0.5, 0, 0.1617], ["Ni", "2b", 0.5, 0, 0.6621], ["Ni", "4c", 0.2537, 0, 0.8299], ["Ni", "4c", 0.2566, 0, 0.328], ["Ni", "4d", 0, 0.2481, 0.7488], ["Ni", "4e", 0.5, 0.2487, 0.9122], ["Ni", "8f", 0.2576, 0.2459, 0.0816], ["Pt", "2a", 0, 0, 0.5002]], "relaxed_in": "r²SCAN", "starting_structure": "a calculated one from the Alexandria database"}, "ground_state": {"method": "r²SCAN", "program": "our DFT code", "energy_above_hull_meV_per_atom": 82, "magnetic_order": "ferromagnetic"}, "notes_on_the_results": {"notes": ["By Löwdin's projections in our DFT code, Pt's d orbitals hold 8.93 electrons, and dxy + dx²−y² − (dxz + dyz)/2 − dz² is +0.17, with z along the axis of Vzz. These counts move charge from anions to cations, so they compare only between sites with like neighbours, and to about 0.03 electron. A positive imbalance makes Vzz more positive, but uneven p orbitals, which aren't counted, often outweigh it.", "The gradient at Pt is what is left of large parts that cancel.", "The gradient at Ni1, Ni2, Ni3, Ni4, Ni5, Ni6 and Ni7 is less sure than the known error says. In our repeats of gradients over 0.3 × 10²¹ V/m² that passed our other checks, our DFT code's and VASP's sizes differed by over a quarter at 17 of 48 sites of Ni, against 4% of the sites of most other elements.", "At Mo, Ni1, Ni2, Ni3, Ni4, Ni5, Ni6 and Ni7, a coarser mesh of k-points may change the gradient by up to a quarter, or by 0.04 × 10²¹ V/m² where it is small.", "Where the asymmetry is near 1, Vzz's sign and axis say little."]}, "run_times": {"this_property": ["Our DFT code, r²SCAN single point with electric field gradients (16 atoms, 1,024 k-points, spin-polarised): 8.4 min on 16 vCPUs (Intel Xeon).", "Our DFT code, r²SCAN single point with electric field gradients on a coarser k-mesh as a check (16 atoms, 500 k-points, spin-polarised): 4.3 min on 16 vCPUs (Intel Xeon).", "Our DFT code, r²SCAN single point (16 atoms, 1,200 k-points, spin-polarised): 9.7 min on 16 vCPUs (Intel Xeon).", "Together these used 6.0 vCPU-hours."]}}